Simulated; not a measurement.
{"formula": "ZrNiPd2", "space_group": "P4/mmm", "property": "plasma frequency and Fermi velocity", "method": {"name": "r²SCAN", "program": "The DFT code and BoltzTraP2 26.3.1", "known_error": "In our tests on 28 metals, its plasma frequencies missed the measured ones by 13% in the median and were mostly too high, most of all in the magnets Fe and FeSn, at 1.7 and 2.6 times the measured."}, "notes": ["BoltzTraP2 interpolated the bands from 308 irreducible k-points. The sums over the Fermi surface are at 300 K, without spin–orbit coupling. The plasma frequency is Drude's, unscreened. All electrons are taken to have one mean free path λ, which isn't calculated. Correlations that make electrons heavier are left out."], "values": {"plasma_frequency_eV": 2.52, "rms_fermi_velocity_1e5_m_per_s": 3.96, "resistivity_times_mean_free_path_1e-16_ohm_m2": 41.8, "lowest_plasma_frequency_eV": 2.45, "highest_plasma_frequency_eV": 2.65, "resistivity_times_mean_free_path_along_best_axis_1e-16_ohm_m2": 36.8, "resistivity_times_mean_free_path_along_worst_axis_1e-16_ohm_m2": 44.8}, "structure": {"cell": {"a": 3.909, "c": 3.928}, "sites": [["Zr", "1a", 0, 0, 0], ["Ni", "1c", 0.5, 0.5, 0], ["Pd", "2e", 0, 0.5, 0.5]], "relaxed_in": "r²SCAN", "starting_structure": "a calculated one from the Alexandria database"}, "ground_state": {"method": "r²SCAN", "program": "dft", "energy_above_hull_meV_per_atom": 71, "magnetic_order": "none"}, "notes_on_the_results": {"notes": ["The plasma frequency is 2.45 eV in the ab plane and 2.65 along c, with a root mean square of 2.52. On their own k-mesh, these sums have 0.23 states per eV and atom at the Fermi level.", "The resistivity times λ is 44.8 × 10⁻¹⁶ Ω m² in the ab plane and 36.8 along c, with a harmonic mean of 41.8."]}, "run_times": {"this_property": ["r²SCAN single point with band energies, 3 runs (4 atoms, 686 k-points): from 9 s (bands at 128 k-points) to 11 s (bands at 320 k-points) on 4 vCPUs (AMD EPYC), summing to 31 s.", "BoltzTraP2, band interpolation and Boltzmann transport, 2 runs (4 atoms, 4 bands): 10 s (128 irreducible k-points) and 10 s (308 irreducible k-points) on 4 vCPUs (AMD EPYC).", "Together these used 3.4 vCPU-minutes."]}}